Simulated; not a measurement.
{"formula": "Ti4AuZn3", "space_group": "Pmma", "property": "magnetic ground state among collinear orders", "method": {"name": "r²SCAN", "program": "dft", "known_error": "On metals with no moment on V to Ni or in an f shell in our tests, it told rightly whether a magnet has a net moment or is an antiferromagnet in 4 of 7, gave moments to 7 of 18 that have no magnetic order, and made weak magnets' moments several times too large. Its competing phases and elements may have used any of our builds. Put on one zero, their energies agreed within 0.13 meV per atom in nine of ten, but about one magnetic run in fifty ended in another state."}, "notes": ["The moments are spins alone, and a site's is that within a sphere whose radius is about 0.4 of its atom's shortest bond.", "A label such as Ti1 counts that element's sites, in the structure's order.", "The values with spin–orbit coupling rest on a further run, with no atom moved and the spins started along c. All the others leave it out.", "The polarisation is averaged over about 0.1 eV.", "r²SCAN can give a metal moments that are too large, or that the real one lacks, and can choose the wrong order."], "caution": "Some of these results are doubtful; see the notes after them.", "values": {"magnetic_order": "ferromagnetic", "kind_of_order_is_decided_in_this_method": true, "net_moment_μB_per_formula_unit": 4.22, "magnetisation_T": 0.39, "site_moments_μB": {"Ti1": 0.83, "Ti2": 0.83, "Au": 0.08}, "spin_polarisation_at_fermi_level_percent": 6, "with_spin_orbit": {"sizes_of_spin_moments_μB": {"Ti": 0.85}, "net_spin_moment_μB_per_formula_unit": 4.34}, "without_it_on_the_same_k_points": {"sizes_of_spin_moments_μB": {"Ti": 0.85}, "net_spin_moment_μB_per_formula_unit": 4.36}, "list_of_orders": [{"order": "parallel spins", "energy_meV_per_magnetic_atom": 0}, {"order": "spins opposed in none of the Ti1–Ti2 pairs at 2.80 Å, none of the Ti2–Ti2 pairs at 2.81 Å, none of the Ti1–Ti1 pairs at 2.94 Å and all of the Ti1–Ti2 pairs at 3.91 Å", "energy_meV_per_magnetic_atom": 5.5}, {"order": "spins opposed in none of the Ti1–Ti2 pairs at 2.80 Å, all of the Ti2–Ti2 pairs at 2.81 Å, none of the Ti1–Ti1 pairs at 2.94 Å and none of the Ti1–Ti2 pairs at 3.91 Å", "energy_meV_per_magnetic_atom": 10.6}, {"order": "spins opposed in all of the Ti1–Ti2 pairs at 2.80 Å, none of the Ti2–Ti2 pairs at 2.81 Å, none of the Ti1–Ti1 pairs at 2.94 Å and none of the Ti1–Ti2 pairs at 3.91 Å (0.3 to 0.9 μB on Ti)", "energy_meV_per_magnetic_atom": 56}]}, "structure": {"cell": {"a": 9.1, "b": 5.756, "c": 4.823}, "sites": [["Ti", "4g", 0, 0.2556, 0], ["Ti", "4k", 0.25, 0.2558, 0.3397], ["Au", "2c", 0, 0, 0.5], ["Zn", "2d", 0, 0.5, 0.5], ["Zn", "2e", 0.25, 0, 0.8388], ["Zn", "2f", 0.25, 0.5, 0.8374]], "relaxed_in": "r²SCAN", "starting_structure": "a calculated one from the Alexandria database"}, "ground_state": {"method": "r²SCAN", "program": "dft", "energy_above_hull_meV_per_atom": 36}, "notes_on_the_results": {"notes": ["By their coarse meshes of k-points, the list's energies can be several meV off.", "This is the lowest state found from 33 collinear starts. The list's distances and energies, per Ti, are from rougher runs with fewer k-points, on the structure relaxed from parallel spins. With the full k-points, and relaxed only where that promised a gain, the best other state lies 4.1 meV per Ti higher. The list leaves out further states, from +11.1 up."]}}